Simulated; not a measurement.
{"material": "amorphous Pr₀.₇Zr₀.₃O₁N₀.₄₃ on GaN", "family": "amorphous insulators on GaN and silicon carbide", "design": {"channel": "GaN", "host": "Pr", "guest": "Zr", "share": 0.3, "nitrogen": 0.3}, "what": "one periodic stack of amorphous Pr₀.₇Zr₀.₃O₁N₀.₄₃ and GaN(0001), with two interfaces", "formula": "Ga120Pr28Zr12H18N140O45", "method": "Quenched from the melt with the learned potential PET-MAD, and partly relaxed in r²SCAN (our DFT code) with the channel's inner planes held. The barriers use this stack's line-up, HSE06 edges for the channel, and dielectric-dependent PBE0 edges for the vibrating glass. The channel is two mirrored halves, whose backs are capped with hydrogen and face each other across a gap.", "check_against_measurements": {"summary": "Barriers for holes were compared with 18 photoemission values from three groups, mostly of simple oxides on GaN. A change of insulator within one group's values was 0.63 eV off, against 1.03 eV for predicting no change, but among the metal oxides alone it was hardly better than predicting no change. Barriers for electrons failed the same check (1.6 eV off, no better than no change), and oxynitrides, the interface's own dipole and the other properties are unchecked.", "properties": {"barrier for holes": {"bar": "missed, with an error in a change of 0.63 eV, where 0.5 was allowed and predicting no change gives 1.03", "least_change_taken_as_resolved": "0.65 eV"}}, "failed": {"barrier for electrons": "an error in a change of 1.63 eV, against a bar of 0.50 and 1.60 for predicting no change"}}, "known_limit": "Against 12 measured cases on GaN and SiC, ten of this method's conduction edges were within about 0.8 eV, as often high as low. MgO's was about 3 eV too low, and that of an oxide of Al and Ti 1.5 eV too high. So a change in the barrier for electrons between insulators was no better than predicting none. Where our DFT code holds a lanthanide's 4f shell in the core, it uses pslibrary's PAW files with an added f projector. That projector was set by agreement with VASP, so a repeat in VASP isn't wholly independent.", "caveats": ["The learned potential treated Pr as La. DFT has Pr with its 4f shell in the core, so the edges leave out any 4f levels.", "By our own rule, a cell is partly crystallised if its cations' strongest Bragg peak is over half a perfect crystal's. Glassy ones have 0.15 to 0.4 of it, and some lie between.", "The hybrid's gaps of these glasses can miss those of real films by about 2 eV either way. Silica's is 9.9 eV against a measured 8.9 (Afanas'ev and Stesmans, 2000), and MgO's barriers on GaN are 2.3 eV for holes and 0.1 for electrons, against a measured 1.2 and 2.8 (Supardan and colleagues, 2019)."], "quench_ps": 13.8, "partly_crystallised": false, "strongest_bragg_peak_of_the_cations": 0.291, "barriers_ev": {"electrons": 0.564, "holes": -0.215}, "r2scan_gap_at_one_k_point_ev": 1.229, "largest_force_left_ev_angstrom": 0.133, "structure_from_learned_potential": {"lattice_angstrom": [[9.567, 5.524, 0.0], [-9.567, 5.524, 0.0], [0.0, 0.0, 48.178]], "sites_fractional": [["Ga", 0.001, 0.4931, 0.5846], ["Ga", 0.1761, 0.8366, 0.5841], ["Ga", 0.003, 0.0062, 0.585], ["Ga", 0.1932, 0.3432, 0.5819], ["Ga", 0.3326, 0.6739, 0.5742], ["Ga", 0.352, 0.169, 0.5831], ["Ga", 0.4778, 0.4908, 0.5825], ["Ga", 0.6545, 0.8337, 0.587], ["Ga", 0.4984, 0.0199, 0.5791], ["Ga", 0.6457, 0.312, 0.5796], ["Ga", 0.8217, 0.6594, 0.5867], ["Ga", 0.8269, 0.1623, 0.5879], ["N", 0.1592, 0.6637, 0.5689], ["N", 0.3262, 0.9985, 0.5661], ["N", 0.1758, 0.1655, 0.5704], ["N", 0.3344, 0.5117, 0.5642], ["N", 0.4983, 0.8451, 0.569], ["N", 0.4974, 0.3408, 0.5669], ["N", 0.6558, 0.6641, 0.5722], ["N", 0.8296, 0.9963, 0.5721], ["N", 0.6768, 0.1666, 0.5662], ["N", 0.8266, 0.4903, 0.572], ["N", 0.9978, 0.8301, 0.5734], ["N", 0.0074, 0.3271, 0.5722], ["Ga", 0.1636, 0.6662, 0.5277], ["Ga", 0.3317, 0.9998, 0.527], ["Ga", 0.1678, 0.1655, 0.5293], ["Ga", 0.3335, 0.4997, 0.5254], ["Ga", 0.5028, 0.8366, 0.5278], ["Ga", 0.499, 0.3342, 0.5273], ["Ga", 0.6651, 0.6665, 0.5302], ["Ga", 0.8327, 0.0002, 0.5305], ["Ga", 0.6696, 0.167, 0.527], ["Ga", 0.8326, 0.4992, 0.5298], ["Ga", 0.9995, 0.8331, 0.5305], ["Ga", 0.0003, 0.3313, 0.5302], ["N", 0.0, 0.5, 0.5152], ["N", 0.1667, 0.8333, 0.5152], ["N", 0.0, 0.0, 0.5152], ["N", 0.1667, 0.3333, 0.5152], ["N", 0.3333, 0.6667, 0.5152], ["N", 0.3333, 0.1667, 0.5152], ["N", 0.5, 0.5, 0.5152], ["N", 0.6667, 0.8333, 0.5152], ["N", 0.5, 0.0, 0.5152], ["N", 0.6667, 0.3333, 0.5152], ["N", 0.8333, 0.6667, 0.5152], ["N", 0.8333, 0.1667, 0.5152], ["Ga", 0.0, 0.5, 0.4746], ["Ga", 0.1667, 0.8333, 0.4746], ["Ga", 0.0, 0.0, 0.4746], ["Ga", 0.1667, 0.3333, 0.4746], ["Ga", 0.3333, 0.6667, 0.4746], ["Ga", 0.3333, 0.1667, 0.4746], ["Ga", 0.5, 0.5, 0.4746], ["Ga", 0.6667, 0.8333, 0.4746], ["Ga", 0.5, 0.0, 0.4746], ["Ga", 0.6667, 0.3333, 0.4746], ["Ga", 0.8333, 0.6667, 0.4746], ["Ga", 0.8333, 0.1667, 0.4746], ["N", 0.1667, 0.6667, 0.4613], ["N", 0.3333, 1.0, 0.4613], ["N", 0.1667, 0.1667, 0.4613], ["N", 0.3333, 0.5, 0.4613], ["N", 0.5, 0.8333, 0.4613], ["N", 0.5, 0.3333, 0.4613], ["N", 0.6667, 0.6667, 0.4613], ["N", 0.8333, 1.0, 0.4613], ["N", 0.6667, 0.1667, 0.4613], ["N", 0.8333, 0.5, 0.4613], ["N", 0.0, 0.8333, 0.4613], ["N", 1.0, 0.3333, 0.4613], ["Ga", 0.1667, 0.6667, 0.4207], ["Ga", 0.3333, 1.0, 0.4207], ["Ga", 0.1667, 0.1667, 0.4207], ["Ga", 0.3333, 0.5, 0.4207], ["Ga", 0.5, 0.8333, 0.4207], ["Ga", 0.5, 0.3333, 0.4207], ["Ga", 0.6667, 0.6667, 0.4207], ["Ga", 0.8333, 1.0, 0.4207], ["Ga", 0.6667, 0.1667, 0.4207], ["Ga", 0.8333, 0.5, 0.4207], ["Ga", 0.0, 0.8333, 0.4207], ["Ga", 1.0, 0.3333, 0.4207], ["N", 0.0, 0.5, 0.4074], ["N", 0.1667, 0.8333, 0.4074], ["N", 0.0, 0.0, 0.4074], ["N", 0.1667, 0.3333, 0.4074], ["N", 0.3333, 0.6667, 0.4074], ["N", 0.3333, 0.1667, 0.4074], ["N", 0.5, 0.5, 0.4074], ["N", 0.6667, 0.8333, 0.4074], ["N", 0.5, 0.0, 0.4074], ["N", 0.6667, 0.3333, 0.4074], ["N", 0.8333, 0.6667, 0.4074], ["N", 0.8333, 0.1667, 0.4074], ["Ga", 0.0, 0.5, 0.3667], ["Ga", 0.1667, 0.8333, 0.3667], ["Ga", 0.0, 0.0, 0.3667], ["Ga", 0.1667, 0.3333, 0.3667], ["Ga", 0.3333, 0.6667, 0.3667], ["Ga", 0.3333, 0.1667, 0.3667], ["Ga", 0.5, 0.5, 0.3667], ["Ga", 0.6667, 0.8333, 0.3667], ["Ga", 0.5, 0.0, 0.3667], ["Ga", 0.6667, 0.3333, 0.3667], ["Ga", 0.8333, 0.6667, 0.3667], ["Ga", 0.8333, 0.1667, 0.3667], ["N", 0.1667, 0.6667, 0.3535], ["N", 0.3333, 1.0, 0.3535], ["N", 0.1667, 0.1667, 0.3535], ["N", 0.3333, 0.5, 0.3535], ["N", 0.5, 0.8333, 0.3535], ["N", 0.5, 0.3333, 0.3535], ["N", 0.6667, 0.6667, 0.3535], ["N", 0.8333, 1.0, 0.3535], ["N", 0.6667, 0.1667, 0.3535], ["N", 0.8333, 0.5, 0.3535], ["N", 0.0, 0.8333, 0.3535], ["N", 1.0, 0.3333, 0.3535], ["H", 0.3333, 1.0, 0.3323], ["H", 0.1667, 0.1667, 0.3323], ["H", 0.3333, 0.5, 0.3323], ["H", 0.5, 0.8333, 0.3323], ["H", 0.6667, 0.6667, 0.3323], ["H", 0.6667, 0.1667, 0.3323], ["H", 0.8333, 0.5, 0.3323], ["H", 0.0, 0.8333, 0.3323], ["H", 1.0, 0.3333, 0.3323], ["Ga", 0.0032, 0.4979, 0.9979], ["Ga", 0.1672, 0.8314, 0.9989], ["Ga", 0.0026, 1.0, 0.9992], ["Ga", 0.1703, 0.3328, 0.9983], ["Ga", 0.3347, 0.6639, 0.0088], ["Ga", 0.3351, 0.1664, 0.0002], ["Ga", 0.5078, 0.5062, 0.9992], ["Ga", 0.6752, 0.8395, 0.9985], ["Ga", 0.4996, 0.001, 0.0012], ["Ga", 0.6713, 0.3362, 0.0005], ["Ga", 0.8374, 0.6673, 0.0016], ["Ga", 0.8347, 0.1703, 0.0028], ["N", 0.1671, 0.6656, 0.013], ["N", 0.3324, 0.9989, 0.0132], ["N", 0.1693, 0.1673, 0.0131], ["N", 0.3372, 0.4982, 0.0141], ["N", 0.5034, 0.834, 0.0129], ["N", 0.5024, 0.335, 0.0125], ["N", 0.6706, 0.6716, 0.0137], ["N", 0.8377, 0.0035, 0.0137], ["N", 0.6657, 0.1664, 0.0142], ["N", 0.8397, 0.5, 0.0134], ["N", 0.0041, 0.8345, 0.0135], ["N", 0.0055, 0.3356, 0.013], ["Ga", 0.1639, 0.6665, 0.0546], ["Ga", 0.3326, 1.0, 0.0539], ["Ga", 0.1666, 0.1665, 0.0536], ["Ga", 0.3337, 0.4969, 0.0549], ["Ga", 0.5031, 0.8356, 0.0548], ["Ga", 0.5003, 0.3334, 0.0536], ["Ga", 0.667, 0.6673, 0.0539], ["Ga", 0.8344, 0.0001, 0.054], ["Ga", 0.6667, 0.1672, 0.0545], ["Ga", 0.8343, 0.4999, 0.0539], ["Ga", 0.0006, 0.834, 0.0539], ["Ga", 0.0016, 0.3344, 0.0537], ["N", 0.0, 0.5, 0.0672], ["N", 0.1667, 0.8333, 0.0672], ["N", 0.0, 0.0, 0.0672], ["N", 0.1667, 0.3333, 0.0672], ["N", 0.3333, 0.6667, 0.0672], ["N", 0.3333, 0.1667, 0.0672], ["N", 0.5, 0.5, 0.0672], ["N", 0.6667, 0.8333, 0.0672], ["N", 0.5, 0.0, 0.0672], ["N", 0.6667, 0.3333, 0.0672], ["N", 0.8333, 0.6667, 0.0672], ["N", 0.8333, 0.1667, 0.0672], ["Ga", 0.0, 0.5, 0.1078], ["Ga", 0.1667, 0.8333, 0.1078], ["Ga", 0.0, 0.0, 0.1078], ["Ga", 0.1667, 0.3333, 0.1078], ["Ga", 0.3333, 0.6667, 0.1078], ["Ga", 0.3333, 0.1667, 0.1078], ["Ga", 0.5, 0.5, 0.1078], ["Ga", 0.6667, 0.8333, 0.1078], ["Ga", 0.5, 0.0, 0.1078], ["Ga", 0.6667, 0.3333, 0.1078], ["Ga", 0.8333, 0.6667, 0.1078], ["Ga", 0.8333, 0.1667, 0.1078], ["N", 0.1667, 0.6667, 0.1211], ["N", 0.3333, 1.0, 0.1211], ["N", 0.1667, 0.1667, 0.1211], ["N", 0.3333, 0.5, 0.1211], ["N", 0.5, 0.8333, 0.1211], ["N", 0.5, 0.3333, 0.1211], ["N", 0.6667, 0.6667, 0.1211], ["N", 0.8333, 1.0, 0.1211], ["N", 0.6667, 0.1667, 0.1211], ["N", 0.8333, 0.5, 0.1211], ["N", 0.0, 0.8333, 0.1211], ["N", 1.0, 0.3333, 0.1211], ["Ga", 0.1667, 0.6667, 0.1617], ["Ga", 0.3333, 1.0, 0.1617], ["Ga", 0.1667, 0.1667, 0.1617], ["Ga", 0.3333, 0.5, 0.1617], ["Ga", 0.5, 0.8333, 0.1617], ["Ga", 0.5, 0.3333, 0.1617], ["Ga", 0.6667, 0.6667, 0.1617], ["Ga", 0.8333, 1.0, 0.1617], ["Ga", 0.6667, 0.1667, 0.1617], ["Ga", 0.8333, 0.5, 0.1617], ["Ga", 0.0, 0.8333, 0.1617], ["Ga", 1.0, 0.3333, 0.1617], ["N", 0.0, 0.5, 0.175], ["N", 0.1667, 0.8333, 0.175], ["N", 0.0, 0.0, 0.175], ["N", 0.1667, 0.3333, 0.175], ["N", 0.3333, 0.6667, 0.175], ["N", 0.3333, 0.1667, 0.175], ["N", 0.5, 0.5, 0.175], ["N", 0.6667, 0.8333, 0.175], ["N", 0.5, 0.0, 0.175], ["N", 0.6667, 0.3333, 0.175], ["N", 0.8333, 0.6667, 0.175], ["N", 0.8333, 0.1667, 0.175], ["Ga", 0.0, 0.5, 0.2156], ["Ga", 0.1667, 0.8333, 0.2156], ["Ga", 0.0, 0.0, 0.2156], ["Ga", 0.1667, 0.3333, 0.2156], ["Ga", 0.3333, 0.6667, 0.2156], ["Ga", 0.3333, 0.1667, 0.2156], ["Ga", 0.5, 0.5, 0.2156], ["Ga", 0.6667, 0.8333, 0.2156], ["Ga", 0.5, 0.0, 0.2156], ["Ga", 0.6667, 0.3333, 0.2156], ["Ga", 0.8333, 0.6667, 0.2156], ["Ga", 0.8333, 0.1667, 0.2156], ["N", 0.1667, 0.6667, 0.2289], ["N", 0.3333, 1.0, 0.2289], ["N", 0.1667, 0.1667, 0.2289], ["N", 0.3333, 0.5, 0.2289], ["N", 0.5, 0.8333, 0.2289], ["N", 0.5, 0.3333, 0.2289], ["N", 0.6667, 0.6667, 0.2289], ["N", 0.8333, 1.0, 0.2289], ["N", 0.6667, 0.1667, 0.2289], ["N", 0.8333, 0.5, 0.2289], ["N", 0.0, 0.8333, 0.2289], ["N", 1.0, 0.3333, 0.2289], ["H", 0.3333, 1.0, 0.2501], ["H", 0.1667, 0.1667, 0.2501], ["H", 0.3333, 0.5, 0.2501], ["H", 0.5, 0.8333, 0.2501], ["H", 0.6667, 0.6667, 0.2501], ["H", 0.6667, 0.1667, 0.2501], ["H", 0.8333, 0.5, 0.2501], ["H", 0.0, 0.8333, 0.2501], ["H", 1.0, 0.3333, 0.2501], ["O", 0.7868, 0.6188, 0.6243], ["O", 0.1234, 0.9938, 0.9018], ["N", 0.1967, 0.3526, 0.9598], ["Pr", 0.4812, 0.6035, 0.6441], ["O", 0.7704, 0.4934, 0.7741], ["O", 0.4102, 0.9089, 0.9044], ["Pr", 0.2104, 0.6828, 0.7135], ["O", 0.8869, 0.0401, 0.8593], ["O", 0.8432, 0.1439, 0.7432], ["Pr", 0.125, 0.1688, 0.8767], ["Zr", 0.2141, 0.3988, 0.815], ["Pr", 0.2596, 0.7881, 0.7922], ["O", 0.354, 0.88, 0.7409], ["O", 0.0214, 0.4999, 0.9594], ["Pr", 0.2306, 0.1327, 0.7871], ["O", 0.0007, 0.9861, 0.7773], ["O", 0.7751, 0.2016, 0.7992], ["O", 0.6861, 0.3283, 0.9625], ["O", 0.9814, 0.2066, 0.6828], ["Pr", 0.8372, 0.2708, 0.7056], ["O", 0.8098, 0.4437, 0.6826], ["O", 0.6698, 0.6913, 0.6767], ["N", 0.689, 0.8615, 0.9591], ["O", 0.658, 0.2778, 0.9084], ["N", 0.3214, 0.534, 0.8479], ["Zr", 0.158, 0.9816, 0.9414], ["Pr", 0.8261, 0.2297, 0.8755], ["N", 0.0063, 0.0017, 0.9597], ["Pr", 0.9056, 0.0824, 0.8095], ["O", 0.8227, 0.1776, 0.9634], ["N", 0.7838, 0.7993, 0.7332], ["N", 0.0142, 0.4915, 0.6246], ["O", 0.021, 0.0454, 0.6238], ["O", 0.2986, 0.6271, 0.6649], ["Zr", 0.1715, 0.673, 0.6428], ["N", 0.2225, 0.565, 0.7894], ["Pr", 0.9766, 0.0515, 0.7247], ["Zr", 0.3604, 0.3474, 0.9418], ["Pr", 0.9689, 0.426, 0.7762], ["Pr", 0.605, 0.0008, 0.7497], ["N", 0.5173, 0.5198, 0.9599], ["N", 0.2698, 0.5675, 0.9083], ["N", 0.8065, 0.1672, 0.6285], ["O", 0.0323, 0.7214, 0.7354], ["O", 0.1713, 0.829, 0.9605], ["N", 0.1103, 0.7479, 0.6741], ["Zr", 0.6881, 0.6904, 0.9422], ["Zr", 0.5812, 0.1224, 0.8125], ["O", 0.5936, 0.1946, 0.7343], ["O", 0.4201, 0.6405, 0.7267], ["Pr", 0.055, 0.2968, 0.6391], ["O", 0.5882, 0.3148, 0.8168], ["O", 0.8047, 0.6853, 0.9092], ["O", 0.7972, 0.4328, 0.8613], ["Pr", 0.7785, 0.4157, 0.6369], ["Zr", 0.8668, 0.0539, 0.9412], ["Pr", 0.5196, 0.0026, 0.6427], ["Pr", 0.1715, 0.9778, 0.6502], ["O", 0.5328, 0.908, 0.7985], ["O", 0.0574, 0.4488, 0.7312], ["O", 0.7158, 0.056, 0.9148], ["Zr", 0.1043, 0.4203, 0.9307], ["N", 0.6597, 0.9545, 0.6971], ["Zr", 0.4582, 0.9028, 0.8654], ["O", 0.5961, 0.5515, 0.8599], ["Pr", 0.847, 0.5133, 0.9291], ["O", 0.1555, 0.1851, 0.8285], ["O", 0.9741, 0.441, 0.9017], ["N", 0.2592, 0.1976, 0.7394], ["N", 0.3691, 0.3457, 0.8987], ["O", 0.5719, 0.7101, 0.9088], ["Pr", 0.81, 0.9553, 0.6534], ["O", 0.4938, 0.9971, 0.9626], ["N", 0.3226, 0.4085, 0.6148], ["O", 0.7605, 0.7546, 0.8181], ["Pr", 0.5484, 0.3426, 0.7686], ["N", 0.3847, 0.4132, 0.79], ["Pr", 0.8899, 0.6924, 0.6944], ["Pr", 0.1327, 0.5687, 0.8632], ["O", 0.9893, 0.9351, 0.6829], ["O", 0.4186, 0.084, 0.7856], ["Pr", 0.4316, 0.7794, 0.9362], ["Pr", 0.519, 0.6821, 0.8141], ["Zr", 0.6162, 0.7617, 0.7098], ["O", 0.8298, 0.6558, 0.9638], ["O", 0.0028, 0.2131, 0.9126], ["Pr", 0.7619, 0.7968, 0.8714], ["O", 0.0159, 0.6569, 0.8046], ["N", 0.5102, 0.1685, 0.609], ["O", 0.0671, 0.2755, 0.7838], ["O", 0.3888, 0.0617, 0.6719], ["Pr", 0.8979, 0.7467, 0.7689], ["Pr", 0.5522, 0.3154, 0.8694], ["Pr", 0.3621, 0.0732, 0.7182], ["O", 0.0272, 0.3475, 0.8431], ["Pr", 0.7885, 0.5471, 0.8246], ["O", 0.3278, 0.1603, 0.9597], ["Pr", 0.2652, 0.4258, 0.7474], ["Zr", 0.4238, 0.5449, 0.8835], ["N", 0.2593, 0.8576, 0.6208], ["Zr", 0.6404, 0.1537, 0.9403], ["N", 0.5757, 0.105, 0.8542], ["O", 0.5639, 0.8029, 0.8569], ["O", 0.2871, 0.8036, 0.8425], ["N", 0.5995, 0.825, 0.6252]]}, "structure_after_r2scan": {"lattice_angstrom": [[9.567, 5.524, 0.0], [-9.567, 5.524, 0.0], [0.0, 0.0, 48.178]], "sites_fractional": [["Ga", 0.9996, 0.4913, 0.5849], ["Ga", 0.1712, 0.836, 0.5843], ["Ga", 0.9998, 0.0058, 0.5855], ["Ga", 0.192, 0.3432, 0.5821], ["Ga", 0.3323, 0.6726, 0.5747], ["Ga", 0.3514, 0.1667, 0.584], ["Ga", 0.4774, 0.4911, 0.583], ["Ga", 0.6534, 0.8326, 0.5866], ["Ga", 0.5003, 0.0181, 0.5802], ["Ga", 0.6454, 0.3119, 0.5797], ["Ga", 0.8183, 0.6533, 0.5868], ["Ga", 0.8262, 0.1617, 0.5871], ["N", 0.1588, 0.6635, 0.5693], ["N", 0.3269, 0.9969, 0.5668], ["N", 0.175, 0.1647, 0.5709], ["N", 0.334, 0.5108, 0.5642], ["N", 0.4971, 0.844, 0.5687], ["N", 0.4955, 0.3389, 0.5675], ["N", 0.6554, 0.6629, 0.5721], ["N", 0.8284, 0.9959, 0.5716], ["N", 0.6747, 0.1657, 0.5662], ["N", 0.8263, 0.4879, 0.5715], ["N", 0.9938, 0.8288, 0.5734], ["N", 0.0069, 0.3265, 0.5718], ["Ga", 0.1636, 0.6662, 0.5282], ["Ga", 0.332, 0.9998, 0.5276], ["Ga", 0.1679, 0.1653, 0.5297], ["Ga", 0.3335, 0.4998, 0.5256], ["Ga", 0.5023, 0.8366, 0.528], ["Ga", 0.4988, 0.3341, 0.5277], ["Ga", 0.6649, 0.6663, 0.5305], ["Ga", 0.8324, 0.9999, 0.5304], ["Ga", 0.6691, 0.1667, 0.5272], ["Ga", 0.8326, 0.4988, 0.5299], ["Ga", 0.9985, 0.8329, 0.5307], ["Ga", 0.0004, 0.3314, 0.5303], ["N", 0.0, 0.5, 0.5152], ["N", 0.1667, 0.8333, 0.5152], ["N", 0.0, 0.0, 0.5152], ["N", 0.1667, 0.3333, 0.5152], ["N", 0.3333, 0.6667, 0.5152], ["N", 0.3333, 0.1667, 0.5152], ["N", 0.5, 0.5, 0.5152], ["N", 0.6667, 0.8333, 0.5152], ["N", 0.5, 0.0, 0.5152], ["N", 0.6667, 0.3333, 0.5152], ["N", 0.8333, 0.6667, 0.5152], ["N", 0.8333, 0.1667, 0.5152], ["Ga", 0.0, 0.5, 0.4746], ["Ga", 0.1667, 0.8333, 0.4746], ["Ga", 0.0, 0.0, 0.4746], ["Ga", 0.1667, 0.3333, 0.4746], ["Ga", 0.3333, 0.6667, 0.4746], ["Ga", 0.3333, 0.1667, 0.4746], ["Ga", 0.5, 0.5, 0.4746], ["Ga", 0.6667, 0.8333, 0.4746], ["Ga", 0.5, 0.0, 0.4746], ["Ga", 0.6667, 0.3333, 0.4746], ["Ga", 0.8333, 0.6667, 0.4746], ["Ga", 0.8333, 0.1667, 0.4746], ["N", 0.1667, 0.6667, 0.4613], ["N", 0.3333, 1.0, 0.4613], ["N", 0.1667, 0.1667, 0.4613], ["N", 0.3333, 0.5, 0.4613], ["N", 0.5, 0.8333, 0.4613], ["N", 0.5, 0.3333, 0.4613], ["N", 0.6667, 0.6667, 0.4613], ["N", 0.8333, 1.0, 0.4613], ["N", 0.6667, 0.1667, 0.4613], ["N", 0.8333, 0.5, 0.4613], ["N", 0.0, 0.8333, 0.4613], ["N", 1.0, 0.3333, 0.4613], ["Ga", 0.1667, 0.6667, 0.4207], ["Ga", 0.3333, 1.0, 0.4207], ["Ga", 0.1667, 0.1667, 0.4207], ["Ga", 0.3333, 0.5, 0.4207], ["Ga", 0.5, 0.8333, 0.4207], ["Ga", 0.5, 0.3333, 0.4207], ["Ga", 0.6667, 0.6667, 0.4207], ["Ga", 0.8333, 1.0, 0.4207], ["Ga", 0.6667, 0.1667, 0.4207], ["Ga", 0.8333, 0.5, 0.4207], ["Ga", 0.0, 0.8333, 0.4207], ["Ga", 1.0, 0.3333, 0.4207], ["N", 0.0, 0.5, 0.4074], ["N", 0.1667, 0.8333, 0.4074], ["N", 0.0, 0.0, 0.4074], ["N", 0.1667, 0.3333, 0.4074], ["N", 0.3333, 0.6667, 0.4074], ["N", 0.3333, 0.1667, 0.4074], ["N", 0.5, 0.5, 0.4074], ["N", 0.6667, 0.8333, 0.4074], ["N", 0.5, 0.0, 0.4074], ["N", 0.6667, 0.3333, 0.4074], ["N", 0.8333, 0.6667, 0.4074], ["N", 0.8333, 0.1667, 0.4074], ["Ga", 0.0, 0.5, 0.3667], ["Ga", 0.1667, 0.8333, 0.3667], ["Ga", 0.0, 0.0, 0.3667], ["Ga", 0.1667, 0.3333, 0.3667], ["Ga", 0.3333, 0.6667, 0.3667], ["Ga", 0.3333, 0.1667, 0.3667], ["Ga", 0.5, 0.5, 0.3667], ["Ga", 0.6667, 0.8333, 0.3667], ["Ga", 0.5, 0.0, 0.3667], ["Ga", 0.6667, 0.3333, 0.3667], ["Ga", 0.8333, 0.6667, 0.3667], ["Ga", 0.8333, 0.1667, 0.3667], ["N", 0.1667, 0.6667, 0.3535], ["N", 0.3333, 1.0, 0.3535], ["N", 0.1667, 0.1667, 0.3535], ["N", 0.3333, 0.5, 0.3535], ["N", 0.5, 0.8333, 0.3535], ["N", 0.5, 0.3333, 0.3535], ["N", 0.6667, 0.6667, 0.3535], ["N", 0.8333, 1.0, 0.3535], ["N", 0.6667, 0.1667, 0.3535], ["N", 0.8333, 0.5, 0.3535], ["N", 0.0, 0.8333, 0.3535], ["N", 1.0, 0.3333, 0.3535], ["H", 0.3333, 1.0, 0.3323], ["H", 0.1667, 0.1667, 0.3323], ["H", 0.3333, 0.5, 0.3323], ["H", 0.5, 0.8333, 0.3323], ["H", 0.6667, 0.6667, 0.3323], ["H", 0.6667, 0.1667, 0.3323], ["H", 0.8333, 0.5, 0.3323], ["H", 0.0, 0.8333, 0.3323], ["H", 1.0, 0.3333, 0.3323], ["Ga", 0.0012, 0.4984, 0.997], ["Ga", 0.1677, 0.8332, 0.9988], ["Ga", 0.0029, 0.0005, 0.9985], ["Ga", 0.1682, 0.3327, 0.9977], ["Ga", 0.3339, 0.6636, 0.0087], ["Ga", 0.3349, 0.1674, 0.9997], ["Ga", 0.5077, 0.5071, 0.9984], ["Ga", 0.6769, 0.8411, 0.9979], ["Ga", 0.4999, 0.0018, 0.0019], ["Ga", 0.6694, 0.334, 0.9985], ["Ga", 0.8371, 0.6659, 0.0006], ["Ga", 0.8332, 0.1708, 0.0019], ["N", 0.1661, 0.6657, 0.0127], ["N", 0.3322, 0.0005, 0.0134], ["N", 0.1692, 0.1679, 0.0129], ["N", 0.3364, 0.4978, 0.0138], ["N", 0.5035, 0.8333, 0.0131], ["N", 0.5026, 0.3356, 0.012], ["N", 0.6714, 0.6719, 0.0133], ["N", 0.8385, 0.0053, 0.0134], ["N", 0.6663, 0.168, 0.0143], ["N", 0.8373, 0.4981, 0.0128], ["N", 0.003, 0.834, 0.0131], ["N", 0.0041, 0.3364, 0.0126], ["Ga", 0.1634, 0.6664, 0.0543], ["Ga", 0.3323, 0.0004, 0.0538], ["Ga", 0.1666, 0.1665, 0.0532], ["Ga", 0.3337, 0.4965, 0.0545], ["Ga", 0.5033, 0.8354, 0.0546], ["Ga", 0.5006, 0.3334, 0.053], ["Ga", 0.6673, 0.6674, 0.0534], ["Ga", 0.8346, 0.0005, 0.0536], ["Ga", 0.6671, 0.1679, 0.0543], ["Ga", 0.8336, 0.4992, 0.0532], ["Ga", 0.0, 0.8339, 0.0534], ["Ga", 0.0013, 0.3344, 0.0532], ["N", 0.0, 0.5, 0.0672], ["N", 0.1667, 0.8333, 0.0672], ["N", 0.0, 0.0, 0.0672], ["N", 0.1667, 0.3333, 0.0672], ["N", 0.3333, 0.6667, 0.0672], ["N", 0.3333, 0.1667, 0.0672], ["N", 0.5, 0.5, 0.0672], ["N", 0.6667, 0.8333, 0.0672], ["N", 0.5, 0.0, 0.0672], ["N", 0.6667, 0.3333, 0.0672], ["N", 0.8333, 0.6667, 0.0672], ["N", 0.8333, 0.1667, 0.0672], ["Ga", 0.0, 0.5, 0.1078], ["Ga", 0.1667, 0.8333, 0.1078], ["Ga", 0.0, 0.0, 0.1078], ["Ga", 0.1667, 0.3333, 0.1078], ["Ga", 0.3333, 0.6667, 0.1078], ["Ga", 0.3333, 0.1667, 0.1078], ["Ga", 0.5, 0.5, 0.1078], ["Ga", 0.6667, 0.8333, 0.1078], ["Ga", 0.5, 0.0, 0.1078], ["Ga", 0.6667, 0.3333, 0.1078], ["Ga", 0.8333, 0.6667, 0.1078], ["Ga", 0.8333, 0.1667, 0.1078], ["N", 0.1667, 0.6667, 0.1211], ["N", 0.3333, 1.0, 0.1211], ["N", 0.1667, 0.1667, 0.1211], ["N", 0.3333, 0.5, 0.1211], ["N", 0.5, 0.8333, 0.1211], ["N", 0.5, 0.3333, 0.1211], ["N", 0.6667, 0.6667, 0.1211], ["N", 0.8333, 1.0, 0.1211], ["N", 0.6667, 0.1667, 0.1211], ["N", 0.8333, 0.5, 0.1211], ["N", 0.0, 0.8333, 0.1211], ["N", 1.0, 0.3333, 0.1211], ["Ga", 0.1667, 0.6667, 0.1617], ["Ga", 0.3333, 1.0, 0.1617], ["Ga", 0.1667, 0.1667, 0.1617], ["Ga", 0.3333, 0.5, 0.1617], ["Ga", 0.5, 0.8333, 0.1617], ["Ga", 0.5, 0.3333, 0.1617], ["Ga", 0.6667, 0.6667, 0.1617], ["Ga", 0.8333, 1.0, 0.1617], ["Ga", 0.6667, 0.1667, 0.1617], ["Ga", 0.8333, 0.5, 0.1617], ["Ga", 0.0, 0.8333, 0.1617], ["Ga", 1.0, 0.3333, 0.1617], ["N", 0.0, 0.5, 0.175], ["N", 0.1667, 0.8333, 0.175], ["N", 0.0, 0.0, 0.175], ["N", 0.1667, 0.3333, 0.175], ["N", 0.3333, 0.6667, 0.175], ["N", 0.3333, 0.1667, 0.175], ["N", 0.5, 0.5, 0.175], ["N", 0.6667, 0.8333, 0.175], ["N", 0.5, 0.0, 0.175], ["N", 0.6667, 0.3333, 0.175], ["N", 0.8333, 0.6667, 0.175], ["N", 0.8333, 0.1667, 0.175], ["Ga", 0.0, 0.5, 0.2156], ["Ga", 0.1667, 0.8333, 0.2156], ["Ga", 0.0, 0.0, 0.2156], ["Ga", 0.1667, 0.3333, 0.2156], ["Ga", 0.3333, 0.6667, 0.2156], ["Ga", 0.3333, 0.1667, 0.2156], ["Ga", 0.5, 0.5, 0.2156], ["Ga", 0.6667, 0.8333, 0.2156], ["Ga", 0.5, 0.0, 0.2156], ["Ga", 0.6667, 0.3333, 0.2156], ["Ga", 0.8333, 0.6667, 0.2156], ["Ga", 0.8333, 0.1667, 0.2156], ["N", 0.1667, 0.6667, 0.2289], ["N", 0.3333, 1.0, 0.2289], ["N", 0.1667, 0.1667, 0.2289], ["N", 0.3333, 0.5, 0.2289], ["N", 0.5, 0.8333, 0.2289], ["N", 0.5, 0.3333, 0.2289], ["N", 0.6667, 0.6667, 0.2289], ["N", 0.8333, 1.0, 0.2289], ["N", 0.6667, 0.1667, 0.2289], ["N", 0.8333, 0.5, 0.2289], ["N", 0.0, 0.8333, 0.2289], ["N", 1.0, 0.3333, 0.2289], ["H", 0.3333, 1.0, 0.2501], ["H", 0.1667, 0.1667, 0.2501], ["H", 0.3333, 0.5, 0.2501], ["H", 0.5, 0.8333, 0.2501], ["H", 0.6667, 0.6667, 0.2501], ["H", 0.6667, 0.1667, 0.2501], ["H", 0.8333, 0.5, 0.2501], ["H", 0.0, 0.8333, 0.2501], ["H", 1.0, 0.3333, 0.2501], ["O", 0.7779, 0.5974, 0.6234], ["O", 0.1264, 0.9961, 0.9012], ["N", 0.1871, 0.3493, 0.9591], ["Pr", 0.4606, 0.6083, 0.6447], ["O", 0.7722, 0.5099, 0.7792], ["O", 0.4423, 0.954, 0.9104], ["Pr", 0.1788, 0.7007, 0.7164], ["O", 0.8832, 0.051, 0.8594], ["O", 0.8253, 0.1361, 0.7432], ["Pr", 0.1252, 0.1702, 0.8768], ["Zr", 0.2123, 0.4007, 0.8157], ["Pr", 0.2516, 0.7977, 0.7955], ["O", 0.3229, 0.8988, 0.7428], ["O", 0.013, 0.5007, 0.9584], ["Pr", 0.2141, 0.1405, 0.7842], ["O", 0.9842, 0.989, 0.7767], ["O", 0.7575, 0.1936, 0.7985], ["O", 0.6736, 0.3175, 0.9607], ["O", 0.9635, 0.2165, 0.6847], ["Pr", 0.8429, 0.2998, 0.7113], ["O", 0.7779, 0.4323, 0.6834], ["O", 0.6232, 0.6606, 0.6802], ["N", 0.6928, 0.8642, 0.9586], ["O", 0.6602, 0.2775, 0.9074], ["N", 0.3024, 0.5304, 0.8491], ["Zr", 0.1599, 0.9827, 0.9408], ["Pr", 0.8255, 0.2359, 0.8754], ["N", 0.0073, 0.0027, 0.959], ["Pr", 0.8999, 0.0908, 0.8101], ["O", 0.8174, 0.1756, 0.9629], ["N", 0.7322, 0.804, 0.7363], ["N", 0.0105, 0.4843, 0.6249], ["O", 0.0114, 0.0481, 0.6241], ["O", 0.304, 0.6665, 0.6647], ["Zr", 0.1485, 0.6704, 0.6442], ["N", 0.2265, 0.5794, 0.792], ["Pr", 0.9598, 0.0524, 0.7248], ["Zr", 0.3553, 0.3501, 0.9416], ["Pr", 0.961, 0.4345, 0.7852], ["Pr", 0.5901, 0.0006, 0.749], ["N", 0.5137, 0.5242, 0.9591], ["N", 0.2795, 0.585, 0.9112], ["N", 0.8076, 0.1706, 0.627], ["O", 0.985, 0.7267, 0.7344], ["O", 0.1751, 0.8342, 0.9606], ["N", 0.0688, 0.7324, 0.6746], ["Zr", 0.6917, 0.6928, 0.9418], ["Zr", 0.5684, 0.1206, 0.8137], ["O", 0.5924, 0.2091, 0.7374], ["O", 0.3792, 0.6529, 0.7266], ["Pr", 0.0462, 0.2907, 0.6398], ["O", 0.5919, 0.3227, 0.8201], ["O", 0.8037, 0.6886, 0.9081], ["O", 0.7957, 0.4506, 0.8647], ["Pr", 0.7687, 0.3938, 0.6377], ["Zr", 0.875, 0.0648, 0.9406], ["Pr", 0.4736, 0.9826, 0.6458], ["Pr", 0.1306, 0.9601, 0.6532], ["O", 0.5116, 0.908, 0.7982], ["O", 0.0405, 0.4676, 0.7364], ["O", 0.7232, 0.0548, 0.9135], ["Zr", 0.1059, 0.4326, 0.93], ["N", 0.6155, 0.9463, 0.6934], ["Zr", 0.4536, 0.9141, 0.87], ["O", 0.5875, 0.5608, 0.8591], ["Pr", 0.8348, 0.5033, 0.9266], ["O", 0.1467, 0.1886, 0.8283], ["O", 0.9811, 0.4516, 0.8998], ["N", 0.2342, 0.2039, 0.7367], ["N", 0.3623, 0.35, 0.8985], ["O", 0.5745, 0.7166, 0.9089], ["Pr", 0.7828, 0.9692, 0.6548], ["O", 0.4954, 0.994, 0.9643], ["N", 0.3193, 0.4126, 0.6148], ["O", 0.7516, 0.7704, 0.8186], ["Pr", 0.5465, 0.3496, 0.7736], ["N", 0.3812, 0.4208, 0.7902], ["Pr", 0.8473, 0.677, 0.6936], ["Pr", 0.1086, 0.576, 0.8579], ["O", 0.9415, 0.9227, 0.6826], ["O", 0.4031, 0.097, 0.7896], ["Pr", 0.4441, 0.7845, 0.9379], ["Pr", 0.5014, 0.689, 0.8154], ["Zr", 0.5729, 0.7564, 0.7092], ["O", 0.8264, 0.6494, 0.963], ["O", 0.005, 0.2231, 0.9111], ["Pr", 0.7495, 0.8069, 0.872], ["O", 0.0156, 0.6395, 0.8161], ["N", 0.5111, 0.1662, 0.6098], ["O", 0.0657, 0.2845, 0.7832], ["O", 0.3482, 0.0524, 0.6736], ["Pr", 0.8532, 0.7538, 0.7681], ["Pr", 0.5525, 0.3243, 0.8701], ["Pr", 0.3655, 0.1018, 0.7193], ["O", 0.003, 0.3547, 0.8361], ["Pr", 0.7798, 0.5645, 0.8274], ["O", 0.3255, 0.1633, 0.9594], ["Pr", 0.2478, 0.4378, 0.7491], ["Zr", 0.4145, 0.5516, 0.884], ["N", 0.2327, 0.854, 0.6222], ["Zr", 0.6269, 0.1387, 0.9377], ["N", 0.5741, 0.1085, 0.8555], ["O", 0.5446, 0.8037, 0.859], ["O", 0.2852, 0.8194, 0.8461], ["N", 0.5924, 0.8235, 0.624]]}, "definitions": "The barrier for holes is the channel's valence edge less the insulator's, and that for electrons is the insulator's conduction edge less the channel's. By our own rule, the glass's valence edge passes over one filled level for every 20 anions, which in oxides usually puts it 0.2 to 0.7 eV under the highest, and with nitrogen can put it further. Its conduction edge passes over up to as many empty levels that are spread over fewer than ten atoms.", "run_times": ["r²SCAN and HSE06 on the channel's crystal in our DFT code (4 atoms): 11 s on 16 vCPUs (Intel Xeon).", "melt, quench and vibrations of the glass with PET-MAD, 6 runs (97 atoms): 1,571 to 1,630 s each on 4 vCPUs (AMD EPYC).", "r²SCAN relaxation of the glass in our DFT code, 6 runs (97 atoms): 340 to 2,204 s each on 16 vCPUs (AMD EPYC, Intel Xeon).", "levels of the glass in our DFT code, once with HSE06 and twice with dielectric-dependent PBE0, 6 runs (97 atoms): 282 to 773 s each on 16 vCPUs (AMD EPYC, Intel Xeon).", "melt and quench of the insulator on the channel with PET-MAD, 10 runs (273 atoms): 1,049 to 1,931 s each on 16 vCPUs (AMD EPYC).", "r²SCAN relaxation of the stack in our DFT code, 10 runs (363 atoms): 423 to 1,764 s each on 16 vCPUs (AMD EPYC, Intel Xeon)."]}